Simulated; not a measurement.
{"formula": "C17H17O5P", "space_group": "P2_1", "property": "point defect", "of": {"defect": "O vacancy", "site": ["O", "2a", -0.0053, 0.2998, 0.8603]}, "method": {"name": "HSE06 supercell at one k-point, with the atoms held where r²SCAN+rVV10 left them after a search in PBEsol, and corrected for its size", "program": "VASP 6.6.1, with our DFT code for the band gap and the permittivities, and pydefect 0.10.1 for the correction", "known_error": "Seven anion vacancies' levels were 0.5 eV from measured ones on average."}, "notes": ["VASP then ran HSE06 on one of the defect's structures and on the perfect cell, with the atoms held. Those are the states that were stable in r²SCAN or might become so, and the hybrid hasn't tested any other charge. The valence-band top is the perfect cell's highest level, moved by r²SCAN's step from its k-point to the true top, and the gap of 2.9 eV is HSE06's by our DFT code.", "Only the nearest neighbours are listed, so longer bonds may be left out.", "The remaining notes are on the crystal's structure and ground state.", "In a crystal of molecules, the gap in r²SCAN+rVV10 was typically 35 to 45% narrower than by G₀W₀ in our tests."], "caution": "Some of these results are doubtful; see the notes after them.", "values": {"host_band_gap_eV": 2.85, "stable_charges": [0], "transition_levels": []}, "structure": {"cell": {"a": 10.508, "b": 7.091, "c": 10.513, "beta": 104.83}, "sites": [["C", "2a", -0.0013, 0, 0.1122], ["C", "2a", 0.0893, 0.4295, 0.2957], ["C", "2a", 0.2426, 0.234, 0.8383], ["C", "2a", 0.2674, 0.0178, 0.4404], ["C", "2a", 0.2665, 0.0518, 0.5701], ["C", "2a", 0.2988, 0.7681, 0.0264], ["C", "2a", 0.3022, 0.2576, 0.9821], ["C", "2a", 0.322, 0.7712, 0.902], ["C", "2a", 0.3322, 0.1409, 0.375], ["C", "2a", 0.3343, 0.2075, 0.6367], ["C", "2a", 0.3419, 0.2371, 0.7754], ["C", "2a", 0.3977, 0.2979, 0.4401], ["C", "2a", 0.4007, 0.3296, 0.5709], ["C", "2a", 0.4026, 0.7598, 0.1407], ["C", "2a", 0.4471, 0.2674, 0.9987], ["C", "2a", 0.4514, 0.7712, 0.8886], ["C", "2a", 0.4701, 0.2602, 0.8736], ["H", "2a", 0.0604, 0.5194, 0.9882], ["H", "2a", 0.0443, 0.5762, 0.8186], ["H", "2a", 0.0723, 0.709, 0.5241], ["H", "2a", 0.0752, 0.2955, 0.3402], ["H", "2a", 0.0983, 0.0504, 0.1208], ["H", "2a", 0.1012, 0.5277, 0.6061], ["H", "2a", 0.1402, 0.5265, 0.3726], ["H", "2a", 0.1441, 0.4105, 0.2217], ["H", "2a", 0.1984, 0.7693, 0.0355], ["H", "2a", 0.2155, 0.8958, 0.3904], ["H", "2a", 0.2169, 0.9543, 0.6207], ["H", "2a", 0.2403, 0.7717, 0.8148], ["H", "2a", 0.3296, 0.1178, 0.2725], ["H", "2a", 0.3825, 0.7506, 0.2366], ["H", "2a", 0.4468, 0.3962, 0.3893], ["H", "2a", 0.4506, 0.4524, 0.6213], ["H", "2a", 0.4706, 0.7724, 0.792], ["P", "2a", 0.0723, 0.2145, 0.7632], ["O", "2a", -0.0053, 0.2998, 0.8603], ["O", "2a", 0.0335, 0.2998, 0.6299], ["O", "2a", 0.0416, -0.0014, 0.7686], ["O", "2a", 0.1329, 0.656, 0.6017], ["O", "2a", 0.2458, 0.2683, 0.0695]], "relaxed_in": "r²SCAN+rVV10", "starting_structure": "a measured one from the Crystallography Open Database"}, "ground_state": {"method": "r²SCAN+rVV10", "program": "our DFT code", "energy_above_hull_meV_per_atom": 202, "magnetic_order": "none"}, "notes_on_the_results": {"notes": ["Charges from +2 to −2 were calculated, in a supercell of 160 atoms whose images lie 12.7 Å apart. There, at one mean-value k-point, away from Γ, VASP relaxed 15 defect structures with PBEsol, and then, with r²SCAN+rVV10, the best at each charge that the defect held. A relaxation stops, often at its first step in the second functional, once it is predicted to gain under 4 meV more in the first or 8 meV in the second, and that gain is counted. One that runs out of steps may have up to 50 meV left. The size correction (after Kumagai and Oba) uses a static permittivity of 3.1 to 4.1 by axis. Of three sites it is on the one that is lowest at a charge of 0, by 1.19 and 2.90 eV in PBEsol. Its other charges were started only there, and on another site its levels may differ. Of the five sites that O has, only three were calculated.", "The defect is neutral at every Fermi level, with no level found in the gap. No positive state was found to be stable in the gap. No negative state was found to be stable in the gap.", "Counting from the valence-band top, the study from r²SCAN+rVV10's energies, in the same gap, has no level in the gap.", "At a charge of 0, one H atom nearby moves 1.1 Å towards the site, and then has 1 C at 1.09 Å, while one other H atom moves 0.9 Å towards the site, and one C and one P have formed a bond of 1.79 Å.", "HSE06 often makes so wide a gap too narrow, by a few tenths of an eV or, in the widest, by over 2 eV, so levels may lie further from one edge or both than is given, and one just inside the true gap may be missed.", "The remaining notes are on the crystal's structure and ground state.", "Its volume ends 8% smaller than in the measured structure from which it began. The calculation leaves out thermal and zero-point expansion."]}, "run_times": {"this_property": ["Our DFT code, r²SCAN single point, 2 runs (80 atoms): 11 s (18 k-points) and 44 s (54 k-points) on 16 vCPUs.", "Our DFT code, r²SCAN single point with band energies, 3 runs (80 atoms): from 24 s (24 k-points, bands at 4 k-points) to 85 s (18 k-points, bands at 31 k-points) on 16 vCPUs (Intel Xeon), summing to 2.9 min.", "Our DFT code, HSE06 single point with band energies (80 atoms, 18 k-points, bands at 3 k-points): 5.3 min on 32 vCPUs (Intel Xeon).", "Our DFT code, r²SCAN DFPT Γ-point phonons, permittivity and Born charges with their ground state (80 atoms, 24 k-points, further k-points of its own for the field's response): 15 min on 16 vCPUs (Intel Xeon).", "pydefect, finite-size charge corrections, 10 runs: 1 to 2 s each on 4 vCPUs (AMD EPYC), summing to 15 s.", "Its runs, timed or not, include those on the perfect crystal, and the semilocal search for the defect's structures."]}}